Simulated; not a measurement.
{"formula": "Sc2RhPtGa4", "space_group": "Amm2", "property": "orbital make-up of the electronic states", "method": {"name": "r²SCAN, with Löwdin's projections of the states", "program": "our DFT code", "known_error": "In our tests on 61 crystals, our DFT code and VASP agreed within 0.05 eV on a centre and 1 point on a share nine times in ten, but another choice of orbitals often changes a share by 10 to 60% of itself, and typically moves a centre by 0.1 eV, or by 0.3 for an early metal's d and 0.7 for a metal's p."}, "notes": ["Our DFT code projects the states on free atoms' orbitals, made orthogonal by Löwdin's method, and our own script averages over energy, so counts and shares are approximate.", "A shell's centre is the mean energy of the middle 80% of its filled states, over all its element's atoms, and its marks are the means around their 10% and 90% points. Its count includes its share of the bonds, so a formally empty shell has one too.", "Energies are from the Fermi level, and states are counted down to −12 eV, or −17 for Sc 3d, Ga 4s and Ga 4p. A shell may have gaps between its marks, so its centre is a mean and needn't be a level. Weight in a distant band can pull a mark far out, and the centre too.", "Densities of states are of both spins, and are converged to about 5%, except beside narrow peaks and in dips. Those at the Fermi level are averaged over about 0.1 eV, so beside a steep edge they take in its tail.", "The rest of the states lies in shells that aren't named, such as most elements' outer s, or in no orbital, as between the atoms. Most metals' empty p shells aren't projected on, so their neighbours' counts and shares take in part of that weight.", "The d shell of Sc is wide enough to take in part of the neighbours' states, so its weight in the filled states and at the Fermi level can be too high.", "These states are calculated without spin–orbit coupling, which would split Pt 5d."], "structure": {"cell": {"a": 6.54, "b": 4.208, "c": 9.711}, "sites": [["Sc", "2a", 0, 0, 0], ["Sc", "2b", 0.5, 0, 0.1654], ["Rh", "2a", 0, 0, 0.2844], ["Pt", "2b", 0.5, 0, 0.8774], ["Ga", "4c", 0.1971, 0, 0.7109], ["Ga", "4c", 0.2972, 0, 0.4501]], "relaxed_in": "r²SCAN", "starting_structure": "a calculated one from the Open Quantum Materials Database"}, "values": {"filled_shells": {"Sc 3d": {"electrons_per_atom": 1.8, "centre_eV": -2.08, "lower_mark_eV": -6.1, "upper_mark_eV": -0.2}, "Rh 4d": {"electrons_per_atom": 8.4, "centre_eV": -2.6, "lower_mark_eV": -4.4, "upper_mark_eV": -1.1}, "Pt 5d": {"electrons_per_atom": 8.9, "centre_eV": -3.95, "lower_mark_eV": -5.6, "upper_mark_eV": -2.1}, "Ga 4s": {"electrons_per_atom": 1.1, "centre_eV": -6.95, "lower_mark_eV": -9.5, "upper_mark_eV": -2.3}, "Ga 4p": {"electrons_per_atom": 2.3, "centre_eV": -3.31, "lower_mark_eV": -7.6, "upper_mark_eV": -0.6}}, "states_at_the_fermi_level_per_eV_per_atom": 0.5, "mean_states_per_eV_per_atom_in_ranges_from_the_fermi_level": {"−1.5 to 0 eV": 0.55, "−0.3 to 0 eV": 0.54, "0 to 0.3 eV": 0.45, "0 to 1.5 eV": 0.38}, "shares_at_the_fermi_level_percent": {"Sc 3d": 42, "Ga 4p": 32, "Rh 4d": 11, "Pt 5d": 5, "Ga 4s": 3, "the rest": 6}, "states_at_the_fermi_level_per_eV_per_atom_of_its_element": {"Sc 3d": 0.84, "Rh 4d": 0.45, "Pt 5d": 0.21, "Ga 4s": 0.034, "Ga 4p": 0.32}}, "ground_state": {"method": "r²SCAN", "program": "our DFT code", "energy_above_hull_meV_per_atom": 18, "magnetic_order": "none"}, "notes_on_the_results": {"notes": ["Within 1.5 eV of the Fermi level the density of states, per eV and atom and averaged over about 0.1 eV, is highest (0.80) at +1.40 eV. Within 1.5 eV of the Fermi level it is lowest (0.17) at +0.85 eV."]}, "run_times": {"this_property": ["Our DFT code, r²SCAN single point with density of states (8 atoms, 486 k-points, 2,890-point k-mesh for the density of states): 44 s on 16 vCPUs (AMD EPYC)."]}}